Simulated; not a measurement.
{"formula": "Na2RuTeO6", "space_group": "R3", "property": "relaxed structure and formation energy", "method": {"name": "r²SCAN", "program": "dft", "known_error": "On oxides and halides in our tests, it missed measured formation enthalpies by 0.07 eV per atom and volumes by 1% on average. Its competing phases and elements may have used any of our builds. Put on one zero, their energies agreed within 0.13 meV per atom in nine of ten, but about one magnetic run in fifty ended in another state."}, "notes": ["A learned potential took the relaxation's first steps, and DFT finished it. No distortion of lower symmetry was looked for, except any that an order of spins or orbitals brings, so the crystal may be unstable against one.", "The values with spin–orbit coupling rest on a further run, with no atom moved and the spins started along c. All the others leave it out.", "The hull is built from a list of measured and predicted phases of these elements, in the same method. Most of those were relaxed by a learned potential and then loosely by DFT, which in a few left the potential's cell as it was.", "In our tests the cohesive energies of 22 transition metals missed by 0.4 eV per atom on average, and a compound carries its elements' errors in proportion.", "A label such as Na1 counts that element's sites, in the structure's order.", "The formation energy is relative to bcc Na, hcp Ru, trigonal Te and O₂ molecules.", "Our list of phases has no other structure of this formula, so none was compared.", "The magnetic orders were compared without spin–orbit coupling, which is strong on Ru, and can change which is lowest.", "r²SCAN can choose the wrong magnetic order, or give one to a crystal that really has none."], "caution": "Some of these results are doubtful; see the notes after them.", "values": {"formation_energy_eV_per_atom": -1.459, "energy_above_hull_meV_per_atom": 0, "cohesive_energy_eV_per_atom": 4.24, "band_gap_eV": 0.64, "gap_is_direct": false, "least_direct_gap_eV": 0.72, "density_g_per_cm3": 4.88, "volume_Å3_per_atom": 12.62, "magnetic_order": "ferromagnetic", "kind_of_order_is_decided_in_this_method": false, "net_moment_μB_per_formula_unit": 2.0, "formation_energy_with_spin_orbit_eV_per_atom": -1.452, "band_gap_with_spin_orbit_eV": 0.63, "dimensions_of_bonding": 3, "is_polar": true, "nearest_neighbours_Å": {"Te–O": 1.94, "Ru–O": 2.0, "Na–O": 2.29}, "neighbours": {"Na1": "6 O (3 at 2.29 and 3 at 2.53 Å) [NaO₆ octahedron, uneven bonds, angles 65 to 100°]", "Na2": "6 O (3 at 2.32 and 3 at 2.51 Å) [NaO₆ octahedron, angles 69 to 98°]", "Ru": "6 O (3 at 2.00 and 3 at 2.01 Å) [RuO₆ octahedron, angles 78 to 99°]", "Te": "6 O (3 at 1.94 and 3 at 1.96 Å) [TeO₆ octahedron, angles 80 to 99°]", "O1": "1 Te at 1.94 Å, 1 Ru at 2.01 Å (Te–O–Ru 101°) and 2 Na at 2.29 and 2.51 Å", "O2": "1 Te at 1.96 Å, 1 Ru at 2.00 Å (Te–O–Ru 101°) and 2 Na at 2.32 and 2.53 Å"}, "shortest_distances_of_other_pairs_Å": {"Na–Ru": 3.07, "Na–Na": 3.16}, "lowest_mixture_of_other_formulas": [{"formula": "Na2TeO4", "space_group": "P4_122", "share_of_atoms": 0.7, "formation_energy_eV_per_atom": -1.558, "structure_is_by_analogy": true}, {"formula": "RuO2", "space_group": "P4_2/mnm", "share_of_atoms": 0.3, "formation_energy_eV_per_atom": -1.193, "structure_is_from": "the Materials Project"}], "energy_above_that_mixture_meV_per_atom": -10}, "structure": {"cell": {"a": 5.27, "c": 15.741}, "sites": [["Na", "3a", 0, 0, 0], ["Na", "3a", 0, 0, 0.2798], ["Ru", "3a", 0, 0, 0.4748], ["Te", "3a", 0, 0, 0.8008], ["O", "9b", 0.0004, 0.3855, 0.0677], ["O", "9b", 0.0582, 0.7106, 0.5412]], "relaxed_in": "r²SCAN", "before_relaxation": {"source": "a calculated one, made by putting other elements into a structure from the Materials Project or the Crystallography Open Database and relaxing it with the learned potential PET-OMat", "space_group": "R3", "cell": {"a": 5.326, "c": 16.149}, "sites": [["Na", "3a", 0, 0, 0], ["Na", "3a", 0, 0, 0.2786], ["Ru", "3a", 0, 0, 0.4752], ["Te", "3a", 0, 0, 0.801], ["O", "9b", 0.0075, 0.3817, 0.0697], ["O", "9b", 0.0505, 0.7098, 0.5404]]}}, "notes_on_the_results": {"notes": ["Another state ties with parallel spins, which are shown by convention.", "Through its 6 O, Na1 shares a face with 1 Te, edges with 3 Na, and corners with 6 Ru and 3 Te. Through its 6 O, Na2 shares a face with 1 Ru, edges with 3 Na, and corners with 3 Ru and 6 Te. Through its 6 O, Ru shares a face with 1 Na, edges with 3 Te, and corners with 9 Na. Through its 6 O, Te shares a face with 1 Na, edges with 3 Ru, and corners with 9 Na.", "The relaxed crystal is itself among the listed phases, one from our own calculations.", "The magnetic order is undecided, since the lowest states are too close to rank with confidence.", "The band gap is indirect, from a point near k = (0.68, −0.35, 0.25) to the zone-boundary point k = (0.5, 0, 0.5). Both edges of the gap belong to the minority spin. The least direct gap within one spin lies at a point near k = (0.68, −0.33, 0.23). Here k is in the reciprocal axes of the conventional cell.", "Without a U, the gap in r²SCAN of a compound with moments on an open d shell can be several times too narrow."]}, "run_times": {"relaxation_and_ground_state": ["r²SCAN single point, 5 runs (10 atoms): from 5 s (196 k-points, light settings) to 28 s (200 k-points, spin-polarised, light settings) on 4 vCPUs, summing to 84 s.", "r²SCAN single point, 9 runs (spin-polarised): from 5 s (20 atoms, 98 k-points, light settings) to 23 s (40 atoms, 64 k-points, light settings) on 16 vCPUs, summing to 1.9 min.", "r²SCAN relaxation (10 atoms, 196 k-points, spin-polarised, 7 steps): 13 s on 16 vCPUs (AMD EPYC).", "r²SCAN single point with band energies, 3 runs (10 atoms, 392 k-points, spin-polarised): from 12 s (bands at 30 k-points) to 16 s (bands at 37 k-points) on 16 vCPUs, summing to 42 s.", "r²SCAN single point with band energies (10 atoms, 100 k-points, bands at 17 k-points, spin-polarised): 19 s on 4 vCPUs (AMD EPYC).", "r²SCAN+SOC single point with band energies (10 atoms, 100 k-points, bands at 17 k-points): 7 s on 16 vCPUs (AMD EPYC).", "Together these used 53 vCPU-minutes."]}}